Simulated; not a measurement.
{"formula": "NiPt5", "space_group": "P-62m", "property": "magnetocrystalline anisotropy and orbital moments", "method": {"name": "r²SCAN with spin–orbit coupling, in the projected form, by second variation, summed by tetrahedra, without the spins' canting", "program": "dft", "known_error": "On 20 ferromagnetic metals in our tests, given their measured structures and orders, it had the measured easy direction for 16 and the anisotropy constant within a factor of two for 10, but another order can reverse its sign. r²SCAN has no unique form for spins that can tilt. On 60 random magnets with small cells, in the DFT code but with smearing, older PAW data and coarser k-meshes, the spin–orbit part in its multicollinear form, which we trust less, differed from the projected form's by a median of 21%, and had the other sign for 6."}, "notes": ["These values belong to the calculated collinear order, which may well not be the real one, and another order would have others.", "With so heavy an element, second variation can be a third off a self-consistent result.", "The anisotropy is for 0 K, and includes the dipolar energy. We haven't tested the orbital moments against measurements.", "An element's sites are numbered as they come in the structure.", "The remaining notes are on the crystal's structure and ground state.", "r²SCAN can give a metal moments that are too large, or that the real one lacks, and can choose the wrong order."], "caution": "The crystal's structure or ground state is in some doubt; see the notes after the results.", "structure": {"cell": {"a": 4.713, "c": 4.621}, "sites": [["Ni", "1a", 0, 0, 0], ["Pt", "2c", "1/3", "2/3", 0], ["Pt", "3g", 0.3328, 0, 0.5]], "relaxed_in": "r²SCAN", "starting_structure": "a calculated one from the Alexandria database"}, "values": {"anisotropy_constant_MJ_per_m3": -6.95, "anisotropy_energy_meV_per_magnetic_atom": -3.9, "easy_plane_at_right_angles_to": "c", "direction_is_clear_of_the_k_point_error": true, "field_that_turns_it_out_of_the_plane_T": 44, "spin_magnetisation_T": 0.39, "orbital_moments_μB": {"spins along c": {"Ni": 0.006, "Pt1": 0.132, "Pt2": 0.066}, "spins along a": {"Ni": 0.022, "Pt1": 0.123, "Pt2": 0.072}}}, "ground_state": {"method": "r²SCAN", "program": "dft", "energy_above_hull_meV_per_atom": 90, "magnetic_order": "ferromagnetic"}, "notes_on_the_results": {"notes": ["Spin–orbit coupling is added to the collinear state by second variation. In r²SCAN the spin moments within atomic spheres are Ni 1.14, Pt1 0.49, Pt2 0.33 μB. The magnetic atoms are taken to be those of Ni.", "The spins lie in the plane at right angles to c. Along c they cost 3.86 meV per magnetic atom more, so K = −6.95 MJ/m³, to within about 0.32 from the k-points and how they are summed.", "In meV per magnetic atom, the energy along a less that along c is made of −3.97 from spin–orbit coupling in second variation with smearing, +0.12 from removing the smearing and +0.00 from the dipolar fields between the atoms (without a sample's shape). Half the change in each element's spin–orbit energy is Ni +0.05, Pt −3.84. That splits what two elements cause together equally between them, and would add up to the first part if second order were exact.", "Orbital moments are means over a site's atoms, projected on orthogonalised (Löwdin) atomic orbitals, in second variation, and positive where parallel to the atom's spin.", "As a magnet it has no easy axis, and so no magnetic hardness.", "The dipolar part is summed over the spin density of the run without spin–orbit coupling. It leaves out each atom's field on itself, taking an atom to be all the points that lie nearest to it.", "In its projected form, r²SCAN sees the spin density only along the direction that is being tested, so a tilt of the spins away from that direction has no exchange field. Symmetry lets the spins cant when they lie along some of these directions. The projected form leaves out the energy of that canting, which can exceed the whole anisotropy, and reverse its sign.", "By the DFT code's own check, the state without spin–orbit coupling may be unstable. No lower one was sought, and it could have another anisotropy.", "The finest k-mesh has 4,096 points. The directions' energies are summed on it by tetrahedra, which have no smearing but converge more slowly with the k-mesh. The density, the spin and orbital moments and the elements' shares have a Gaussian smearing of 0.1 eV. The PAW data and the cutoff, of 627 eV, are the defaults of the DFT code.", "The remaining notes are on the crystal's structure and ground state.", "Another structure of this formula, one from Alexandria in space group Cmmm, lies 90 meV per atom below the crystal."]}, "run_times": {"this_property": ["r²SCAN single point (6 atoms, 8×8×8 k-mesh, spin-polarised): 32 s on 4 vCPUs (Intel Xeon).", "NumPy and SciPy, dipolar sum over the spin density: 3 s on 4 vCPUs (Intel Xeon).", "r²SCAN single point with force-theorem magnetic anisotropy, continued from the converged state (6 atoms, 8×8×8 k-mesh, 16×16×16 k-mesh for the non-self-consistent bands, spin-polarised): 3.4 min on 4 vCPUs (Intel Xeon).", "Together these used 16 vCPU-minutes."]}}